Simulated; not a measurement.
{"formula": "Fe2P", "space_group": "Pnma", "property": "magnetic moments under pressure", "method": {"name": "r²SCAN, from cells of slightly less and more volume with the shape and atoms relaxed, at 0 K", "program": "dft", "known_error": "In our tests of r²SCAN on three strongly magnetic metals, the net moment's fall with pressure was within 12% of the measured one in two of them, but three times too small in YFe₂, and in 29 crystals whose d ln m/d ln V was 1 or more, another meta-GGA found no magnetic order in half, and typically differed by a factor of two in the rest."}, "notes": ["The remaining notes are on the crystal's structure and ground state.", "r²SCAN puts the magnetic metals Cr, Fe and Co too low in energy beside many of their compounds, so one that has been made can seem unstable, most of all where that element is among its competing phases.", "r²SCAN can give a metal moments that are too large, or that the real one lacks, and can choose the wrong order."], "values": {"log_moment_slope_with_log_volume": 0.36, "hydrostatic_bulk_modulus_GPa": 209}, "measured": ["Measured on Fe2P (P-62m): bulk modulus 165 GPa (powder)."], "structure": {"cell": {"a": 5.948, "b": 3.422, "c": 6.542}, "sites": [["Fe", "4c", 0.0227, 0.25, 0.1642], ["Fe", "4c", 0.146, 0.25, 0.5665], ["P", "4c", 0.278, 0.25, 0.8739]], "relaxed_in": "r²SCAN", "starting_structure": "a calculated one from the Materials Cloud three-dimensional crystals database, as copied in the data set Massive Atomic Diversity"}, "ground_state": {"method": "r²SCAN", "program": "dft", "energy_above_hull_meV_per_atom": 7, "magnetic_order": "ferromagnetic"}, "notes_on_the_results": {"notes": ["With 2% less and more volume (steps of 0.02 in ln V), and the shape and atoms relaxed, in the same magnetic order, the pressure changes by +4.38 and −3.97 GPa, which is a bulk modulus of 209 GPa. Each 1% of volume changes a by 0.44%, b by 0.33% and c by 0.23%.", "The integral of the spin density's size, which is 1.17 μB per atom, changes by −0.70% when squeezed and by +0.73% when stretched, so d ln m/d ln V is 0.36. The net moment changes by −0.007 and +0.006 μB per formula unit."]}, "run_times": {"this_property": ["r²SCAN relaxation in a fixed cell, 6 runs (12 atoms, 660 k-points, spin-polarised): from 15 s (2 steps) to 45 s (5 steps) on 16 vCPUs (AMD EPYC), summing to 3.1 min."]}}